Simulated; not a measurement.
{"formula": "Mg2In3CrS8", "space_group": "R-3m", "property": "electric field gradients and quadrupole couplings", "method": {"name": "r²SCAN", "program": "dft", "known_error": "In our tests on 74 crystals, none a known magnet or with a U, 83 quadrupole couplings lay typically 10% from the measured ones, but small ones can be far off, and in four salts with nearly degenerate d orbitals Fe's Mössbauer splittings were mostly 1.6 to 3 times too large."}, "notes": ["The gradients are for atoms at rest. Vzz is the tensor's principal value of largest size. A coupling is the size of eQVzz/h, for the isotope's tabulated quadrupole moment Q (Stone, IAEA, INDC(NDS)-0833, 2021). A site's number counts its element's sites in the structure's order.", "Spin–orbit coupling is left out, which can move the gradients at and beside In. In our tests it moved some heavy elements' by next to nothing, and Bi's in Bi₂Se₃ by over half.", "The gradients are those of the magnetic state, whose order, uneven filling of the orbitals or slight distortion can give a site a gradient or an asymmetry that the structure's symmetry forbids. Where it makes a site's atoms differ, the largest is given. An NQR line leaves out the hyperfine field of that order, which would split it.", "The remaining notes are on the crystal's structure and ground state.", "r²SCAN can choose the wrong magnetic order, or give one to a crystal that really has none."], "caution": "The crystal's structure or ground state is in some doubt; see the notes after the results.", "values": {"sites": {"Mg": {"Vzz_1e21_V_per_m2": 0.171, "asymmetry": 0.0, "isotope": "25Mg", "quadrupole_coupling_size_MHz": 0.823, "highest_NQR_line_MHz": 0.247}, "In": {"Vzz_1e21_V_per_m2": 2.42, "asymmetry": 0.67, "Vzz_axis": "at right angles to c", "isotope": "115In", "quadrupole_coupling_size_MHz": 45.2, "highest_NQR_line_MHz": 7.24}, "Cr": {"Vzz_1e21_V_per_m2": -0.36, "asymmetry": 0.0, "isotope": "53Cr", "quadrupole_coupling_size_MHz": 1.31, "highest_NQR_line_MHz": 0.655}, "S1": {"Vzz_1e21_V_per_m2": -0.78, "asymmetry": 0.0, "isotope": "33S", "quadrupole_coupling_size_MHz": 1.31, "highest_NQR_line_MHz": 0.656}, "S2": {"Vzz_1e21_V_per_m2": 1.64, "asymmetry": 0.16, "isotope": "33S", "quadrupole_coupling_size_MHz": 2.75, "highest_NQR_line_MHz": 1.38}}}, "structure": {"cell": {"a": 7.549, "c": 18.365}, "sites": [["Mg", "6c", 0, 0, 0.3749], ["In", "9d", 0.5, 0, 0.5], ["Cr", "3a", 0, 0, 0], ["S", "6c", 0, 0, 0.2427], ["S", "18h", 0.1518, 0.8482, 0.08]], "relaxed_in": "r²SCAN", "starting_structure": "a calculated one from the Materials Project"}, "ground_state": {"method": "r²SCAN", "program": "dft", "energy_above_hull_meV_per_atom": 18, "magnetic_order": "antiferromagnetic"}, "notes_on_the_results": {"notes": ["By Löwdin's projections, In's p orbital along the axis of Vzz holds 0.51 electrons, and the two across it 0.52 each on average. These counts move charge from anions to cations, so they compare only between sites with like neighbours, and to about 0.03 electron. In our tests an imbalance of under 0.2 electron followed the gradient poorly.", "The remaining notes are on the crystal's structure and ground state.", "Without a U, the gap in r²SCAN of a compound with moments on an open d shell can be several times too narrow."]}, "run_times": {"this_property": ["r²SCAN single point with electric field gradients (28 atoms, 64 k-points, spin-polarised): 19 s on 16 vCPUs (AMD EPYC).", "r²SCAN single point (28 atoms, 64 k-points, spin-polarised): 29 s on 16 vCPUs (AMD EPYC).", "Together these used 13 vCPU-minutes."]}}